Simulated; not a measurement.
{"material": "amorphous Si₀.₈Nb₀.₂O₂.₁ on Si", "family": "amorphous insulators on silicon, germanium and other cubic channels", "design": {"channel": "Si", "host": "Si", "guest": "Nb", "share": 0.2, "nitrogen": 0}, "what": "one cell of amorphous Si₀.₈Nb₀.₂O₂.₁", "formula": "Nb8O84Si32", "method": "Quenched from the melt with the learned potential PET-MAD, which also gave the vibrations, and relaxed with its cell in r²SCAN (our DFT code). The gap with vibrations is from one snapshot, so its difference from the gap at rest is noisy. A gap is at Γ. It passes over one filled level for every 20 anions, and up to as many empty ones that are spread over fewer than ten atoms. The optical permittivity is from r²SCAN in VASP.", "check_against_measurements": {"summary": "This method failed its check, against internal photoemission from one group on 12 channels and photoemission from seven groups on silicon. Between channels, a change in the insulator's conduction edge over the channel's valence edge was 0.68 eV off (root mean square), where 0.5 was allowed and predicting no change gives 0.70. A change of insulator was 0.69 eV off for electrons, against 0.64, and 0.87 for holes, against 0.92. Without silica, both were about twice as far off as predicting no change. Against internal photoemission, the conduction edges of insulators other than silica lay 0.5 eV too low on silicon, on average, and 0.5 eV too high on germanium. Barriers for holes were 0.7 eV too high on average, and Al₂O₃'s and HfO₂'s on silicon 0.9 to 2.3 eV too high. Nine of the alloy channels weren't compared, SiGe among them. The channel's gap, which the barrier for electrons subtracts, is unchecked, as are the density, the permittivity and the bonds.", "properties": {}}, "caveats": ["By our own rule, a cell is partly crystallised if its cations' strongest Bragg peak is over half a perfect crystal's. Glassy ones have 0.15 to 0.4 of it, and some lie between.", "The hybrid's gaps of these glasses can miss those of real films by about 2 eV either way. Silica's is 9.9 eV against a measured 8.9 (Afanas'ev and Stesmans, 2000)."], "quench_ps": 13.8, "partly_crystallised": false, "density_g_cm3": 2.723, "optical_permittivity_zz": 2.462, "gap_ev": {"r2scan": 4.605, "hse06": 5.778, "dielectric_dependent_pbe0": 8.119, "dielectric_dependent_pbe0_with_vibrations": 7.855}, "cations": {"Nb": {"anions_around": 5.375, "median_bond_angstrom": 1.934}, "Si": {"anions_around": 4.0, "median_bond_angstrom": 1.624}}, "largest_force_left_ev_angstrom": 0.06, "structure_from_learned_potential": {"lattice_angstrom": [[12.189, 0.0, 0.0], [0.0, 12.189, 0.0], [0.0, 0.0, 12.189]], "sites_fractional": [["Nb", 0.3843, 0.7054, 0.6846], ["Si", 0.4147, 0.4994, 0.3236], ["O", 0.6837, 0.7831, 0.1523], ["Si", 0.8297, 0.2367, 0.8369], ["O", 0.7518, 0.5786, 0.188], ["O", 0.6211, 0.4702, 0.9081], ["O", 0.1121, 0.5346, 0.5868], ["Si", 0.6537, 0.92, 0.4373], ["Si", 0.6439, 0.0547, 0.0463], ["O", 0.4804, 0.8007, 0.216], ["Si", 0.0618, 0.4848, 0.2537], ["O", 0.3476, 0.3671, 0.1018], ["Nb", 0.0634, 0.9796, 0.0436], ["O", 0.0607, 0.3219, 0.5775], ["O", 0.4173, 0.2422, 0.4165], ["O", 0.2612, 0.2482, 0.2584], ["Si", 0.7398, 0.219, 0.6048], ["O", 0.2145, 0.9886, 0.7506], ["O", 0.3618, 0.8457, 0.3835], ["Si", 0.755, 0.6835, 0.1038], ["O", 0.2704, 0.317, 0.5483], ["O", 0.8855, 0.4757, 0.6344], ["O", 0.5053, 0.9633, 0.745], ["O", 0.0566, 0.8493, 0.726], ["O", 0.5191, 0.7889, 0.011], ["Si", 0.4066, 0.7951, 0.9431], ["O", 0.9049, 0.2458, 0.0965], ["O", 0.5475, 0.9569, 0.366], ["Nb", 0.9038, 0.8237, 0.7069], ["O", 0.5519, 0.3243, 0.0397], ["O", 0.0522, 0.8049, 0.417], ["Nb", 0.0053, 0.4495, 0.499], ["Si", 0.8159, 0.4632, 0.1608], ["O", 0.3836, 0.9235, 0.9202], ["O", 0.1209, 0.9513, 0.5515], ["Si", 0.5109, 0.9419, 0.615], ["O", 0.138, 0.4206, 0.1657], ["O", 0.6579, 0.7858, 0.4471], ["Si", 0.4724, 0.341, 0.1442], ["Si", 0.9753, 0.767, 0.1469], ["O", 0.6314, 0.9647, 0.5623], ["O", 0.8089, 0.4584, 0.027], ["O", 0.9636, 0.0244, 0.4128], ["Si", 0.2163, 0.7759, 0.095], ["O", 0.6229, 0.1769, 0.6544], ["Si", 0.168, 0.5237, 0.7058], ["O", 0.7064, 0.6453, 0.9861], ["Si", 0.1759, 0.3031, 0.6416], ["O", 0.9116, 0.8898, 0.5641], ["O", 0.5512, 0.0975, 0.9543], ["O", 0.7596, 0.9752, 0.3836], ["O", 0.0683, 0.4103, 0.3651], ["O", 0.4742, 0.3285, 0.6101], ["Si", 0.8409, 0.0802, 0.3985], ["O", 0.7944, 0.1514, 0.5038], ["Nb", 0.9273, 0.59, 0.7536], ["O", 0.499, 0.4413, 0.2336], ["O", 0.8067, 0.5252, 0.826], ["O", 0.2666, 0.8098, 0.6496], ["Si", 0.5141, 0.2413, 0.6993], ["Nb", 0.0195, 0.2296, 0.9846], ["Si", 0.8027, 0.2233, 0.1778], ["O", 0.946, 0.9365, 0.949], ["Si", 0.7368, 0.5265, 0.9373], ["O", 0.8246, 0.2181, 0.7068], ["Si", 0.1931, 0.1056, 0.8109], ["Si", 0.4191, 0.966, 0.401], ["O", 0.8595, 0.1191, 0.8937], ["O", 0.7102, 0.3464, 0.5789], ["O", 0.9378, 0.3059, 0.8694], ["O", 0.8764, 0.7274, 0.0702], ["O", 0.2943, 0.4602, 0.2879], ["O", 0.3009, 0.1228, 0.8892], ["O", 0.935, 0.7269, 0.2659], ["O", 0.2807, 0.5942, 0.7084], ["O", 0.4182, 0.9953, 0.5326], ["O", 0.9053, 0.721, 0.8312], ["O", 0.4167, 0.6332, 0.3301], ["O", 0.8158, 0.934, 0.7805], ["O", 0.705, 0.5587, 0.5342], ["O", 0.7066, 0.1499, 0.1146], ["Si", 0.6022, 0.3402, 0.917], ["O", 0.4281, 0.4539, 0.4484], ["O", 0.4935, 0.8085, 0.6027], ["Si", 0.2551, 0.3692, 0.1982], ["Si", 0.375, 0.1908, 0.3018], ["O", 0.0903, 0.0985, 0.897], ["O", 0.1749, 0.1914, 0.7126], ["O", 0.0756, 0.564, 0.794], ["O", 0.1994, 0.9065, 0.0655], ["O", 0.1018, 0.6082, 0.2911], ["O", 0.5772, 0.9698, 0.1236], ["O", 0.836, 0.157, 0.2897], ["O", 0.7295, 0.9774, 0.9788], ["O", 0.4265, 0.733, 0.8266], ["O", 0.1973, 0.3981, 0.7327], ["O", 0.3023, 0.735, 0.0011], ["O", 0.992, 0.8998, 0.1561], ["O", 0.5256, 0.3024, 0.8172], ["O", 0.9659, 0.5991, 0.446], ["Si", 0.0159, 0.6865, 0.3633], ["Si", 0.1672, 0.8982, 0.6655], ["O", 0.8593, 0.4119, 0.4469], ["O", 0.9402, 0.482, 0.2021], ["O", 0.271, 0.7526, 0.2129], ["O", 0.4981, 0.6164, 0.6298], ["Si", 0.8345, 0.9887, 0.8988], ["O", 0.7165, 0.7493, 0.6736], ["Si", 0.3946, 0.3374, 0.5058], ["Si", 0.0117, 0.9175, 0.48], ["Si", 0.5666, 0.8374, 0.1254], ["Nb", 0.6316, 0.693, 0.5726], ["O", 0.7618, 0.3492, 0.2073], ["O", 0.4679, 0.2235, 0.2101], ["O", 0.1325, 0.3097, 0.9921], ["O", 0.0928, 0.7242, 0.0945], ["O", 0.9168, 0.6842, 0.6328], ["Nb", 0.4376, 0.0555, 0.8554], ["O", 0.3625, 0.0597, 0.3245], ["O", 0.4246, 0.1483, 0.7253], ["O", 0.063, 0.1111, 0.1045], ["Si", 0.7829, 0.4519, 0.5481], ["Si", 0.3809, 0.7548, 0.2873], ["O", 0.7185, 0.2778, 0.8961]]}, "structure_after_r2scan": {"lattice_angstrom": [[12.292, 0.198, 0.143], [0.198, 12.181, -0.006], [0.143, -0.006, 12.164]], "sites_fractional": [["Nb", 0.3727, 0.707, 0.6849], ["Si", 0.4134, 0.5008, 0.3169], ["O", 0.6745, 0.7785, 0.16], ["Si", 0.8295, 0.2312, 0.8278], ["O", 0.7566, 0.5772, 0.1962], ["O", 0.6315, 0.4741, 0.9062], ["O", 0.0716, 0.5518, 0.6325], ["Si", 0.6588, 0.9079, 0.4424], ["Si", 0.6422, 0.0539, 0.0449], ["O", 0.4655, 0.8076, 0.2053], ["Si", 0.059, 0.4783, 0.2583], ["O", 0.3465, 0.3601, 0.102], ["Nb", 0.0618, 0.9828, 0.0407], ["O", 0.0701, 0.3393, 0.5836], ["O", 0.4331, 0.2377, 0.4156], ["O", 0.2725, 0.2491, 0.2697], ["Si", 0.7415, 0.2123, 0.5996], ["O", 0.2193, 0.9975, 0.7384], ["O", 0.3629, 0.8458, 0.3859], ["Si", 0.7553, 0.6825, 0.1124], ["O", 0.2782, 0.3175, 0.5426], ["O", 0.8708, 0.4808, 0.6319], ["O", 0.5015, 0.9633, 0.7458], ["O", 0.0734, 0.8503, 0.7196], ["O", 0.5228, 0.7883, 0.0055], ["Si", 0.4081, 0.7965, 0.9438], ["O", 0.8951, 0.2389, 0.0893], ["O", 0.5537, 0.9405, 0.3687], ["Nb", 0.9217, 0.8269, 0.7093], ["O", 0.5516, 0.3272, 0.0319], ["O", 0.0641, 0.8063, 0.4119], ["Nb", 0.9985, 0.4618, 0.5102], ["Si", 0.8161, 0.4575, 0.1673], ["O", 0.3836, 0.9262, 0.9244], ["O", 0.1263, 0.9598, 0.5411], ["Si", 0.51, 0.9369, 0.6163], ["O", 0.1372, 0.406, 0.1753], ["O", 0.6677, 0.7761, 0.4598], ["Si", 0.4727, 0.3387, 0.1386], ["Si", 0.972, 0.775, 0.1484], ["O", 0.6307, 0.9585, 0.5653], ["O", 0.8091, 0.4528, 0.0335], ["O", 0.9643, 0.0194, 0.4023], ["Si", 0.2146, 0.7798, 0.0996], ["O", 0.6265, 0.1761, 0.6552], ["Si", 0.1583, 0.5301, 0.7323], ["O", 0.7109, 0.644, 0.995], ["Si", 0.1862, 0.3132, 0.64], ["O", 0.9261, 0.8945, 0.5665], ["O", 0.5515, 0.0972, 0.9528], ["O", 0.7628, 0.9631, 0.3853], ["O", 0.0705, 0.4196, 0.3778], ["O", 0.4788, 0.3298, 0.6057], ["Si", 0.8389, 0.0695, 0.3918], ["O", 0.7938, 0.1415, 0.4982], ["Nb", 0.9351, 0.5895, 0.7555], ["O", 0.4968, 0.4406, 0.2248], ["O", 0.822, 0.5297, 0.8367], ["O", 0.2728, 0.8185, 0.6316], ["Si", 0.5184, 0.2461, 0.6989], ["Nb", 0.0139, 0.2329, 0.9779], ["Si", 0.7958, 0.2181, 0.1747], ["O", 0.9517, 0.9353, 0.9419], ["Si", 0.7434, 0.526, 0.9435], ["O", 0.828, 0.2125, 0.6974], ["Si", 0.195, 0.111, 0.8061], ["Si", 0.4259, 0.9611, 0.4022], ["O", 0.8584, 0.1138, 0.8839], ["O", 0.7142, 0.3388, 0.5685], ["O", 0.9331, 0.3016, 0.8594], ["O", 0.8735, 0.7306, 0.0785], ["O", 0.2937, 0.4663, 0.2832], ["O", 0.2974, 0.1235, 0.8879], ["O", 0.9362, 0.7377, 0.271], ["O", 0.256, 0.6157, 0.7249], ["O", 0.4211, 0.9942, 0.5331], ["O", 0.9339, 0.7223, 0.8324], ["O", 0.4158, 0.6346, 0.3227], ["O", 0.8163, 0.9245, 0.7812], ["O", 0.6878, 0.5448, 0.5207], ["O", 0.6993, 0.1505, 0.1128], ["Si", 0.6059, 0.3458, 0.9105], ["O", 0.4283, 0.4516, 0.4397], ["O", 0.4902, 0.805, 0.607], ["Si", 0.2583, 0.3663, 0.2042], ["Si", 0.388, 0.1882, 0.3027], ["O", 0.0894, 0.1024, 0.8897], ["O", 0.1803, 0.2032, 0.7127], ["O", 0.0684, 0.5471, 0.8309], ["O", 0.1962, 0.9106, 0.0695], ["O", 0.0959, 0.6047, 0.2814], ["O", 0.5759, 0.969, 0.1212], ["O", 0.8289, 0.1453, 0.2824], ["O", 0.7341, 0.9765, 0.9809], ["O", 0.4212, 0.7345, 0.8255], ["O", 0.2134, 0.4094, 0.7264], ["O", 0.307, 0.7387, 0.0093], ["O", 0.9828, 0.9084, 0.152], ["O", 0.5304, 0.3179, 0.81], ["O", 0.9782, 0.6106, 0.4534], ["Si", 0.0217, 0.691, 0.36], ["Si", 0.1742, 0.9075, 0.6541], ["O", 0.8646, 0.4197, 0.4436], ["O", 0.9393, 0.4692, 0.2083], ["O", 0.2615, 0.757, 0.2208], ["O", 0.468, 0.6088, 0.6141], ["Si", 0.8371, 0.9846, 0.897], ["O", 0.6761, 0.7021, 0.6933], ["Si", 0.4025, 0.3361, 0.501], ["Si", 0.0198, 0.9198, 0.4745], ["Si", 0.5622, 0.8371, 0.1222], ["Nb", 0.6132, 0.6766, 0.573], ["O", 0.7592, 0.3452, 0.2122], ["O", 0.4752, 0.2213, 0.205], ["O", 0.1161, 0.3218, 0.9849], ["O", 0.0915, 0.7325, 0.0957], ["O", 0.8958, 0.6944, 0.6396], ["Nb", 0.4376, 0.057, 0.8576], ["O", 0.3763, 0.0576, 0.3234], ["O", 0.4306, 0.1573, 0.7329], ["O", 0.0639, 0.1158, 0.0977], ["Si", 0.777, 0.4492, 0.5425], ["Si", 0.3755, 0.7578, 0.2855], ["O", 0.7182, 0.2751, 0.888]]}, "run_times": ["r²SCAN and HSE06 on the channel's crystal in our DFT code (8 atoms): 26 s on 16 vCPUs (Intel Xeon).", "melt, quench and vibrations of the glass with PET-MAD, 6 runs (124 atoms): 2,899 to 3,081 s each on 4 vCPUs (AMD EPYC).", "r²SCAN relaxation of the glass in our DFT code, 6 runs (124 atoms): 140 to 520 s each on 16 vCPUs (AMD EPYC, Intel Xeon).", "levels of the glass in our DFT code, once with HSE06 and twice with dielectric-dependent PBE0, 6 runs (124 atoms): 265 to 949 s each on 16 vCPUs (AMD EPYC, Intel Xeon).", "melt and quench of the insulator on the channel with PET-MAD, 10 runs (228 atoms): 912 to 1,240 s each on 16 vCPUs (AMD EPYC).", "r²SCAN relaxation of the stack in our DFT code, 10 runs (228 atoms): 105 to 507 s each on 16 vCPUs (AMD EPYC, Intel Xeon)."]}